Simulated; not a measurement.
{"formula": "Hf2RuZn", "space_group": "P4/mmm", "property": "optical response and colour of a metal", "method": {"name": "r²SCAN", "program": "dft", "known_error": "In our tests on 21 metals, its reflectance near 633 nm missed the measured one by 4 percentage points in the median, but by 19 to 28 in copper, TiN and AuAl₂, and in an earlier test by 38 in VN."}, "notes": ["The spectrum is that of independent particles, without local fields or spin–orbit coupling. The free electrons' damping isn't calculated, but taken as 0.1 eV. The transitions between bands are smeared by 0.1 eV, and their lifetimes, which would smooth peaks and dips, are left out.", "A reflectance is a flat surface's at normal incidence, and the colour is that of its mirror reflection in daylight. They and ε are means over polarisations. The film is free-standing and has that mean ε, and the sunlight is AM1.5G. The sphere is far smaller than the wavelength, and a value for a range is a mean over photon energy. The dip is the lowest clear local minimum from 390 to 750 nm, and its place is only rough.", "The lowest plasmon is taken as the first energy at which ε₁ rises through zero with an ε₂ under 2, or under 5 if that zero is sharp. The strongest peak of energy loss can lie far higher."], "values": {"unscreened_plasma_energy_of_free_electrons_eV": 3.18, "least_unscreened_plasma_energy_over_polarisations_eV": 2.99, "polarisation_of_plasmon_and_onset": "along c", "lowest_plasmon_eV": 6.28, "interband_onset_eV": null, "reflectance_percent": {"450 nm": 51, "550 nm": 53, "633 nm": 54, "650 nm": 54}, "permittivity_at_633_nm": {"ε1": 4.6, "ε2": 24}, "dip_in_reflectance": {"wavelength_nm": 400, "reflectance_percent": 45}, "interband_ε2": {"0.5 eV": 8.3, "0.75 eV": 27, "1 eV": 34, "1.25 eV": 41, "1.5 eV": 32, "2 eV": 24, "3 eV": 15, "5 eV": 11}, "colour_CIELAB": {"L*": 78, "a*": 0, "b*": 3, "C*": 3}, "sunlight_absorbed_by_an_opaque_piece_percent": 45, "daylight_through_a_10_nm_film_percent": 20, "width_of_hyperbolic_range_eV": 0.0, "absorption_of_a_small_sphere_in_water_um2_per_um3": {"400 to 700 nm": 12, "700 to 1350 nm": 3.5}, "mean_interband_ε2_from_800_to_2500_nm": 30}, "structure": {"cell": {"a": 4.642, "c": 3.22}, "sites": [["Hf", "2e", 0, 0.5, 0.5], ["Ru", "1a", 0, 0, 0], ["Zn", "1c", 0.5, 0.5, 0]], "relaxed_in": "r²SCAN", "starting_structure": "a calculated one from the Alexandria database"}, "ground_state": {"method": "r²SCAN", "program": "dft", "energy_above_hull_meV_per_atom": 64, "magnetic_order": "none"}, "notes_on_the_results": {"notes": ["The free electrons' plasma energy is 3.18 eV (3.0 across c and 3.5 along c). The plasmon is given for light polarised along c, where the crystal conducts best. That polarisation's ε₁ first rises through zero at 0.51 eV, but with an ε₂ of 13 that is too damped to count as a plasmon. The lowest zero that is sharp, or has little loss, is the plasmon at 6.28 eV. By axis, the lowest plasmons are: none under 8 eV (a zero at 0.44 eV is too damped) across c and 6.28 eV (a zero at 0.51 eV is too damped) along c.", "Up to 8 eV, the mean ε₂ of the transitions between bands has local peaks of 40 at 1.2 eV and 19 at 3.5 eV. For light polarised along c, the ε₂ of the transitions between bands is already over 1 at 0.3 eV, the lowest energy that is looked at, so no onset is given. A clear window, in which it stays under 1 just above the plasmon, is looked for only where the plasmon lies under 5 eV.", "The absorption of a small sphere of it in water has no strong, clear peak between 0.5 and 5 eV, but rises to 47 μm² per μm³ by 5 eV. The sphere's plasmon needs ε₁ near −3.5 and a small ε₂.", "From 6.28 eV to 6.93 eV, ε₁ is negative for one polarisation and positive for another, and that is the widest of several such stretches. But to count as hyperbolic it has to be larger in size than ε₂ in both, and no such range is 0.05 eV wide. Within that stretch it comes nearest at 6.44 eV, where ε is −3.1 + 7.9i across c and 1.1 + 5.7i along c."]}, "run_times": {"this_property": ["r²SCAN single point with independent-particle optics (4 atoms, 882 k-points, 441-point k-mesh for the optics, 79 bands, k·p interpolation between the k-points): 74 s on 4 vCPUs (Intel Xeon)."]}}